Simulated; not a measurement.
{"material": "amorphous Ge₃₄As₃₀Te₂₂Se₁₄", "nominal_atomic_percent": {"As": 30.0, "Ge": 34.0, "Se": 14.0, "Te": 22.0}, "how_its_cells_were_made": "A learned potential (a NEP) cooled 6 melts of about 100 atoms (starting temperature 1200 K) at 0.7 K/ps, under 0.3 GPa, and another, PET-MAD, annealed them. VASP, in r²SCAN+rVV10 without spin, then relaxed each glass's atoms and volume at 0 K. The melts were cooled under a load, which was chosen to bring six trial glasses near their measured densities. So fast a quench leaves more disorder than a real glass has, and the composition may really crystallise or unmix.", "cell": "Number 3 of 6. One cell's values scatter about the glass's.", "atoms_in_the_cell": {"As": 30, "Ge": 34, "Se": 14, "Te": 22}, "structure": {"method": "A learned potential's quench, last relaxed in r²SCAN+rVV10 by our DFT code.", "cubic_cell_side_angstrom": 14.079, "positions_angstrom": {"As": [[6.23, 8.87, 5.45], [12.41, 3.82, 10.97], [7.48, 13.76, 5.27], [3.95, 1.31, 6.68], [6.19, 3.96, 11.25], [12.99, 4.57, 6.03], [2.43, 9.96, 5.71], [0.65, 2.75, 6.24], [1.18, 2.84, 0.81], [10.15, 12.58, 7.73], [6.1, 3.09, 4.0], [10.27, 0.79, 9.62], [8.0, 12.84, 8.89], [7.71, 2.19, 0.65], [6.6, 12.19, 6.96], [13.6, 1.35, 4.47], [3.46, 0.77, 2.97], [12.8, 8.42, 11.81], [5.18, 7.13, 4.08], [13.61, 10.47, 3.63], [3.61, 2.96, 4.09], [9.73, 0.36, 6.17], [11.77, 10.06, 1.99], [7.5, 12.88, 13.16], [4.09, 5.11, 10.74], [1.56, 9.9, 13.9], [5.43, 6.36, 9.09], [6.9, 5.11, 1.46], [3.52, 2.96, 8.47], [4.49, 9.76, 7.02]], "Ge": [[10.69, 9.0, 3.94], [6.29, 1.67, 6.07], [9.8, 10.92, 5.76], [7.12, 8.46, 13.77], [0.63, 7.03, 10.97], [11.81, 13.83, 11.3], [4.2, 6.84, 12.67], [1.05, 1.07, 2.53], [13.0, 1.72, 12.27], [1.79, 13.18, 10.51], [3.59, 7.82, 8.33], [2.62, 7.74, 4.17], [5.62, 10.78, 13.89], [6.86, 7.47, 2.14], [4.56, 13.36, 7.93], [0.48, 7.31, 1.17], [2.06, 11.64, 1.53], [2.72, 11.49, 12.25], [9.27, 0.94, 13.16], [13.11, 3.85, 1.55], [12.36, 3.38, 3.87], [9.89, 5.46, 4.98], [4.73, 5.02, 0.36], [4.48, 4.91, 7.31], [10.27, 9.64, 9.42], [12.05, 2.41, 8.95], [11.29, 13.88, 4.11], [3.0, 4.09, 1.95], [12.26, 7.54, 7.37], [12.67, 10.16, 9.95], [5.59, 2.31, 9.55], [9.46, 11.57, 13.77], [5.97, 5.13, 5.34], [3.29, 11.19, 3.74]], "Se": [[13.73, 9.43, 7.98], [11.09, 3.83, 7.28], [13.96, 1.32, 8.02], [9.44, 9.18, 13.76], [4.81, 10.49, 11.58], [1.47, 5.65, 2.96], [11.55, 11.86, 12.65], [3.01, 13.35, 4.81], [9.98, 8.81, 7.19], [13.42, 12.54, 9.9], [7.41, 2.48, 8.02], [2.4, 8.53, 10.31], [0.15, 13.1, 1.67], [7.95, 5.76, 6.42]], "Te": [[2.28, 12.06, 8.03], [5.05, 13.98, 10.44], [11.78, 1.75, 0.53], [7.17, 13.87, 1.51], [8.03, 10.6, 10.32], [12.44, 11.85, 5.56], [12.27, 5.98, 0.42], [13.16, 7.97, 4.56], [8.14, 5.94, 13.38], [9.45, 6.98, 2.79], [9.44, 2.76, 11.2], [9.77, 3.1, 3.59], [1.66, 5.94, 13.16], [3.83, 13.0, 0.07], [0.32, 4.93, 9.48], [5.91, 10.71, 3.62], [3.62, 8.86, 1.04], [9.9, 11.91, 2.29], [5.34, 2.56, 13.32], [2.24, 6.27, 6.62], [10.93, 7.26, 10.42], [1.46, 1.19, 12.29]]}}, "density": {"method": "The volume that VASP's r²SCAN+rVV10 gave after the learned potential's quench.", "known_error": "It was about 4% under the measured density in 32 chalcogenide glasses and films.", "g_per_cm3": 5.13}, "thermal_conductivity": {"method": "Calculated by the harmonic theory of Allen and Feldman, in r²SCAN+rVV10 without spin, by our plane-wave PAW DFT code. That relaxed the cell's atoms again at its volume, to 0.003 eV/Å, and found its force constants by perturbation theory, at 300 eV and Γ. They were interpolated to 4×4×4 wavevectors. The long-ranged forces of the Born charges are left out in this cell, where the filled and empty levels at that k-point, which may be a defect's, lie within 0.5 eV, and the levels there are smeared by 0.05 eV. A mode's diffusivity sums its couplings to the others by the heat flux, and we gave that sum's delta function a Gaussian's standard deviation of 0.41 meV, which is four spacings of the lower half of the modes. The modes have Bose–Einstein statistics, and the structure is frozen at every temperature. Anharmonicity, the long free paths of sound waves, any electrons' heat and a film's interfaces are left out.", "known_error": "It usually reads low, and it failed its check on changes. For about 35 chalcogenide glasses and films at room temperature, it gave a median of about 0.75 of the measured value, and 0.6 to 1.15 for eight in ten. Most bulk selenides read about 0.7, as did Ge₂Sb₂Te₅, the best-measured film, while one laboratory's films and two Te-rich glasses mostly read high. It followed the changes among bulk Ge–Ga–Se glasses, but among like tellurides it did worse than assuming none. Other temperatures are unchecked, and many such glasses soften or crystallise below 600 K.", "at_300_k_w_per_m_k": 0.173, "along_x_y_and_z_at_300_k_w_per_m_k": [0.15, 0.192, 0.178], "by_temperature_w_per_m_k": {"100 K": 0.158, "150 K": 0.167, "200 K": 0.17, "250 K": 0.172, "300 K": 0.173, "400 K": 0.174, "500 K": 0.175, "600 K": 0.175}}, "run_times": ["r²SCAN+rVV10 relaxation, perturbation theory and Allen–Feldman sums in our DFT code (100 atoms): 1,004 s on 16 vCPUs (AMD EPYC)."]}